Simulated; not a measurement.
{"film": "amorphous InGaZnO₄ of low density (4.75 g/cm³)", "defect": "an oxygen vacancy", "method": "Plane-wave PAW DFT in VASP 6.6.1, with the potentials In_d, Ga_d_GW, Zn, O and H, at 450 eV, in a periodic amorphous cell of about 72 metal atoms, made self-consistent at the one k-point (¼, ¼, ¼). Each run begins with a rough one in PBEsol, which in a charged cell gives a BRMIX warning, as it starts from neutral atoms. Every run is a single point at a structure that r²SCAN relaxed in our DFT code, in a cell that a learned potential had quenched. A defect's structure is a minimum from a search about one site. It needn't be the lowest there, nor its charge the stable one. The cell has one defect for about 100 O, and a uniform background cancels any charge. Its O are matched to the perfect film's by the least movement, which also names any vacant site, and a distance from the defect is from the nearest of that site and its H. r²SCAN and LAK are meta-GGAs, and HSE06 is a screened hybrid. A quadrupole coupling, as NMR sees it, is C_Q = eQV_zz/h, where V_zz is the largest principal value in size of the electric field gradient at the nucleus, with the atoms at rest and no spin. η is that tensor's asymmetry, from 0 to 1, and near 1 the sign of C_Q means little. Q is 2.85783 for ²H, −25.58 for ¹⁷O, 772 for ¹¹⁵In, 107 for ⁷¹Ga and 122 for ⁶⁷Zn, in mb (Pyykkö, Mol. Phys. 116, 1328, 2018), the last good to 8%. The cores are frozen, so their polarisation is left out. The atoms described are any H, any hydroxyl's O, the nearest metal to any H on metal and, where electrons are trapped, the nearby metal or pair of metals whose spheres gain most s electrons in r²SCAN. Beside an H, those must also match the metals that hold the electrons in our DFT code. If that leaves no O or no metal, the most changed one is added, which is that within 4 Å whose 1s level the defect moves most, up or down. In, Ga and Zn count as bonded to O within 2.65, 2.35 and 2.5 Å, and to H within 2.45, 2.2 and 2.25, and H to O within 1.3.", "film's_making": "The film is modelled by 8 cubic, periodic and stoichiometric cells of 168 atoms, with no surface and no hydrogen of their own. A learned potential cooled each from a melt, at 10 K/ps from 1,900 to 700 K, in a swollen box that it then released, which left it less dense, with wider voids. r²SCAN relaxed the cells to zero pressure, though a cube keeps a shear stress of about 1 GPa, and aged them: it put a vacancy (neutral, and +2) or a proton at each O, or a hydride beside each metal atom, relaxed, undid that and relaxed again, and kept any form that was over 0.04 eV lower with no O–O or metal–metal bond. A wider search can still find lower ones. A sputtered or ALD film isn't made so, and its structure may differ.", "known_errors": "Against PySCF's r²SCAN with all electrons in 11 small molecules, the gradients at In, Ga and Zn were on average 10 to 12% too small with the usual potentials, and 2 to 4% with semicore ones, which free the next s and p shells. With either they were about 4% too small at O, and 3% too large at H. In four cells of amorphous InGaZnO₄, semicore potentials raised In's by 10%, Ga's by 9% and Zn's by 4%. No value here is corrected for that. In five defects' cells with the usual potentials, a cutoff of 600 eV or four k-points moved an element's in r²SCAN by under 1% on average. No larger cell was tried, and no second code has repeated a film.", "lab_check": "Against seven measured couplings of Zn, Ga and O in crystalline oxides and hydroxides, r²SCAN's median miss was 20%, which misses our bar of 15%, LAK's 20% and HSE06's 18%. r²SCAN's were 20 to 26% too small at three Ga, 43% at the one Zn, and up to 17% too large at three O. With semicore potentials, which we tried afterwards, its median miss was 18%. We found none at In or H, or in a film.", "series": "Quadrupole couplings: oxygen vacancies in amorphous InGaZnO₄ of low density (4.75 g/cm³)", "cell": {"name": "cell 4, site 97", "atoms_with_no_defect": "In24 Ga24 Zn24 O96", "side_Å": 13.71, "film's_density_g/cm³": 4.75}, "charge": "0", "metals_about_the_vacant_site_in_the_perfect_film": "In2Zn", "atoms_within_4_Å_of_the_defect_or_described_below,_by_their_numbers_in_this_cell,_xyz_in_Å": "the vacant site: 0.00 0.00 0.00; In 18: 1.92 0.49 -0.61; In 13: -0.31 -0.02 -2.17; Zn 71: 1.02 0.10 2.25; O 131: 0.72 -1.75 1.89; O 89: 1.86 1.43 1.29; Zn 55: -1.23 -1.88 1.67; O 76: -2.70 -0.90 0.67; O 127: 2.61 -1.57 -0.50; O 74: -0.24 -2.19 -2.38; O 94: -2.23 0.46 -2.56; Zn 50: 2.03 -2.88 0.83; O 145: -1.95 -0.94 3.31", "nuclei": [{"nucleus": "¹⁷O of atom 89", "is": "the most changed O within 4 Å", "neighbours_(and_how_many_O_each_metal_has)": "Zn at 1.85 Å (3 O), Ga at 1.90 Å (4 O), In at 2.12 Å (3 O)", "from_the_defect_Å": 2.68, "in_the_perfect_film": "Ga at 1.83 Å (4 O), Zn at 1.94 Å (4 O), In at 2.08 Å (4 O)", "moved_from_there_Å": 0.19, "in_the_perfect_film_in_r²SCAN": {"C_Q_MHz": -4.73, "η": 0.72}, "C_Q_MHz": {"r²SCAN": 4.88, "LAK": 4.48, "HSE06": 5.03}, "η": {"r²SCAN": 0.76, "LAK": 0.78, "HSE06": 0.78}}, {"nucleus": "¹¹⁵In of atom 13", "is": "a metal with a share of the trapped electrons", "neighbours": "O at 2.01, 2.18 and 2.21 Å; nearest metal In at 2.77 Å", "from_the_defect_Å": 2.19, "in_the_perfect_film": "O at 1.99, 2.09, 2.15, 2.21 and 2.37 Å; nearest metal Ga at 3.12 Å", "moved_from_there_Å": 1.69, "s_electrons_gained_in_r²SCAN": 0.14, "in_the_perfect_film_in_r²SCAN": {"C_Q_MHz": -244, "η": 0.53}, "C_Q_MHz": {"r²SCAN": -377, "LAK": -378, "HSE06": -403}, "η": {"r²SCAN": 0.78, "LAK": 0.77, "HSE06": 0.77}}, {"nucleus": "¹¹⁵In of atom 18", "is": "a metal with a share of the trapped electrons", "neighbours": "O at 2.04, 2.12 and 2.17 Å; nearest metal In at 2.77 Å", "from_the_defect_Å": 2.07, "in_the_perfect_film": "O at 2.02, 2.07, 2.08 and 2.10 Å; nearest metal Zn at 2.78 Å", "moved_from_there_Å": 0.24, "s_electrons_gained_in_r²SCAN": 0.09, "in_the_perfect_film_in_r²SCAN": {"C_Q_MHz": 340, "η": 0.72}, "C_Q_MHz": {"r²SCAN": -307, "LAK": -310, "HSE06": -325}, "η": {"r²SCAN": 0.19, "LAK": 0.18, "HSE06": 0.2}}], "other_atoms_within_4_Å": {"columns": "the atom (and its neighbours), its distance from the defect in Å, C_Q in MHz in the perfect film in r²SCAN, the same here in r²SCAN, LAK and HSE06, and η here in r²SCAN", "rows": ["Zn 71 (3 O, was 4 O) 2.47 35.3 57.4 58.1 58.3 0.32", "O 131 (Zn4) 2.68 -2.43 2.28 2.20 2.32 0.95", "Zn 55 (4 O) 2.80 38.1 31.2 31.8 31.4 0.09", "O 76 (Ga2Zn, was InGa2Zn) 2.93 3.94 4.40 4.18 4.49 0.40", "O 127 (InGaZn) 3.08 5.56 5.57 5.12 5.79 0.27", "O 74 (In2Ga) 3.24 6.06 5.99 5.57 6.24 0.44", "O 94 (InZn2) 3.43 5.52 5.39 4.88 5.64 0.72", "Zn 50 (4 O) 3.62 11.7 15.3 15.6 15.8 0.59", "O 145 (Ga2Zn) 3.95 4.22 -4.02 -3.73 -4.22 0.98"]}, "run_times": ["r²SCAN ground state, with core levels and field gradients, in VASP, 2 runs (167 to 168 atoms): 566 to 719 s each on 16 vCPUs (AMD EPYC, Intel Xeon).", "LAK ground state, with core levels and field gradients, in VASP (167 atoms): 1,157 s on 16 vCPUs (AMD EPYC).", "HSE06 ground state, with core levels and field gradients, in VASP (167 atoms): 2,537 s on 16 vCPUs (Intel Xeon)."]}